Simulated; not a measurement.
{"formula": "Rb2HgSnTe4", "space_group": "I-42m", "property": "refractive index and optical absorption", "method": {"name": "r²SCAN+rVV10 by independent particles, moved to HSE06's gap, without excitons, local fields, phonons or spin–orbit coupling", "program": "dft", "known_error": "In our tests on 54 crystals with direct gaps over 1.2 eV, it missed the refractive index measured below the gap by 3% on average, while Abbe numbers were about a quarter too high, and absorption near the edge was often only half the measured."}, "notes": ["If p, d or f levels of Hg and Te form a band edge, spin–orbit coupling mixes them, which can brighten a weak or forbidden transition, though not one that parity forbids, and can shrink the spread between polarisations.", "The onsets share the error of HSE06's gap. In our tests on 150 semiconductors to which it gave 1 to 4 eV, HSE06 missed the measured gap by 0.3 eV on average, and was up to about 1 eV too narrow in ionic ones.", "Coordinates of k are in the reciprocal axes of the conventional cell.", "The remaining notes are on the crystal's structure and ground state.", "Without spin–orbit coupling, a narrow gap in r²SCAN+rVV10 of a compound of Sb, Te, Hg or Tl can be too wide as well as too narrow.", "With spin–orbit coupling a gap in r²SCAN+rVV10 is usually too narrow, so it needn't be nearer the real one than the gap without."], "caution": "Some of these results are doubtful; see the notes after them.", "values": {"refractive_index_at_long_wavelengths": 2.76, "electronic_permittivity": 7.63, "refractive_index_at_589_nm": 3.55, "refractive_index_at_589_nm_by_polarisation": {"across c": 3.37, "along c": 3.93}, "birefringence_at_long_wavelengths": 0.374, "birefringence_at_589_nm": 0.562, "abbe_number": null, "onset_of_direct_absorption_at_1_per_μm_eV": 1.78, "onset_above_band_gap_eV": 0.54, "onset_of_direct_absorption_at_10_per_μm_eV": 2.12, "direct_absorption_at_589_nm_per_μm": 9.6, "efficiency_of_an_ideal_solar_cell_0.5_μm_thick_by_direct_absorption_percent": 18.6}, "structure": {"cell": {"a": 8.789, "c": 7.418}, "sites": [["Rb", "4c", 0, 0.5, 0], ["Hg", "2a", 0, 0, 0], ["Sn", "2b", 0, 0, 0.5], ["Te", "8i", 0.1726, 0.1726, 0.2615]], "relaxed_in": "r²SCAN+rVV10", "starting_structure": "a measured one from the Crystallography Open Database"}, "ground_state": {"method": "r²SCAN+rVV10", "program": "dft", "energy_above_hull_meV_per_atom": 0, "magnetic_order": "none"}, "notes_on_the_results": {"notes": ["Every transition is moved up by 0.43 eV, which makes the least direct gap 1.58 eV, as in HSE06. The band gap in HSE06 is 1.24 eV, and without phonons nothing is absorbed between the two.", "The transition across r²SCAN+rVV10's least direct gap, at the zone-boundary point k = (1, 0, 0), is weak: its Kane energy 2|p|²/m is 0.64 eV, as a mean over polarisations (0.97 across c and 0.00 along c). That is summed over the 3 transitions within about 0.03 eV of the lowest. The first transition at that point whose mean Kane energy is 1 eV or more lies 1.59 eV higher.", "Some polarisation reaches 1 per μm at 1.66 eV, and at 2.00 eV all of them do, a spread of 0.33 eV. By axis, it is first reached at 1.66 eV across c and 2.00 eV along c.", "Up to 9 eV, the mean ε₂, smoothed, has 5 peaks, of which the lowest in energy and the most prominent are 8.9 at 2.9 eV, 8.1 at 3.4 eV, 8.7 at 4.2 eV and 8.7 at 6.1 eV.", "Light of 589 nm lies above the direct gap, so the index there is the real part of a complex one, which we haven't tested and which can change fast with the wavelength. The mean index rises by 0.0502 from 656 to 486 nm, for an Abbe number of 50.7, which doesn't count, since the crystal absorbs at or near those wavelengths.", "Sunlight (AM1.5G) offers 38.1 mA/cm² above the band gap of 1.24 eV, of which a film 500 nm thick on a mirror, with no reflection at its front, absorbs 21.8 by direct transitions. With only the radiative loss of a perfect absorber with that gap, a film's efficiency would be 18.6%. With so indirect a gap a real film also absorbs with a phonon's help, as silicon does, and could be far more efficient.", "Spin–orbit coupling, which is left out, narrows the least direct gap by 0.08 eV, and may move the onsets by as much."]}, "run_times": {"this_property": ["HSE06 single point with band energies (8 atoms, 45 k-points, bands at 8 k-points): 41 s on 16 vCPUs (AMD EPYC).", "r²SCAN+rVV10 single point with independent-particle optics, 2 runs (8 atoms, 4×4×4 k-mesh): 25 s (1 k-point for the optics, 15 empty bands) and 1.8 min (50 empty bands) on 4 vCPUs (AMD EPYC).", "Together these used 20 vCPU-minutes."]}}